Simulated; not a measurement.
{"material": "amorphous Zn₀.₈Ta₀.₂O₁.₃ on Si", "family": "amorphous insulators on silicon, germanium and other cubic channels", "design": {"channel": "Si", "host": "Zn", "guest": "Ta", "share": 0.2, "nitrogen": 0}, "what": "one periodic stack of amorphous Zn₀.₈Ta₀.₂O₁.₃ and Si(001), with two interfaces", "formula": "Ta12Zn48O94Si88", "method": "A stack is periodic, with two abrupt interfaces on Si(001), and has no native oxide, interlayer, hydrogen or fixed charge. The insulator has just enough extra anions to take the electrons of the faces' cut bonds. The insulator was melted and quenched between the faces by the learned potential PET-MAD, with every mass set to 25 u, under restraints that keep the channel whole, its back bonds free of anions, the anions apart and the film unpolarised. Then r²SCAN relaxed it for up to about eight steps at one k-point, with the channel's inner planes held, and lined up the two sides by the potentials at their atoms. The insulator's edges are medians over 6 cells of the glass alone, which PET-MAD quenched and r²SCAN relaxed. They are from PBE0 with 1/ε∞ of exact exchange, in one snapshot of PET-MAD's zero-point and 300 K vibrations. The channel's edges are HSE06's at r²SCAN's lattice, with the valence edge raised as spin–orbit coupling raises r²SCAN's. The code is our DFT code, but for the channel's lattice and spin–orbit shift and the glass's ε∞, which are VASP's.", "check_against_measurements": {"summary": "This method failed its check, against internal photoemission from one group on 12 channels and photoemission from seven groups on silicon. Between channels, a change in the insulator's conduction edge over the channel's valence edge was 0.68 eV off (root mean square), where 0.5 was allowed and predicting no change gives 0.70. A change of insulator was 0.69 eV off for electrons, against 0.64, and 0.87 for holes, against 0.92. Without silica, both were about twice as far off as predicting no change. Against internal photoemission, the conduction edges of insulators other than silica lay 0.5 eV too low on silicon, on average, and 0.5 eV too high on germanium. Barriers for holes were 0.7 eV too high on average, and Al₂O₃'s and HfO₂'s on silicon 0.9 to 2.3 eV too high. Nine of the alloy channels weren't compared, SiGe among them. The channel's gap, which the barrier for electrons subtracts, is unchecked, as are the density, the permittivity and the bonds.", "properties": {}}, "caveats": ["The potential feels no long-range field, and it sets where the ions near the interface end up, and so the interface's dipole. Melting eight pairs again in r²SCAN moved their mean barriers by up to 0.7 eV, and the standard errors leave that out.", "A stack has a gap if r²SCAN gives it over 0.3 eV at its one k-point. The others are averaged in, and the mean is unsound if they are the majority.", "By our own rule, a cell is partly crystallised if its cations' strongest Bragg peak is over half a perfect crystal's. Glassy ones have 0.15 to 0.4 of it, and some lie between.", "The hybrid's gaps of these glasses can miss those of real films by about 2 eV either way. Silica's is 9.9 eV against a measured 8.9 (Afanas'ev and Stesmans, 2000)."], "this_stack": {"electron_barrier_ev": -0.323, "hole_barrier_ev": 3.471, "r2scan_gap_at_one_k_point_ev": 0.341}, "mean_of_all_stacks": {"electron_barrier_ev": 0.044, "hole_barrier_ev": 3.104, "percent_with_a_gap": 80.0}, "partly_crystallised": false, "strongest_bragg_peak_of_the_cations": 0.19, "mean_atom_of_the_channel_faces": {"bonds_to_insulator_anions": 2.062, "bonds_to_insulator_cations": 0.0, "bonds_along_the_face": 0.0, "share_with_under_four_bonds": 0.0}, "largest_force_left_ev_angstrom": 0.049, "quench_ps": 15.6, "structure_from_learned_potential": {"lattice_angstrom": [[10.88, 0.0, 0.0], [0.0, 10.88, 0.0], [0.0, 0.0, 31.938]], "sites_fractional": [["Si", 0.9732, 0.9825, 0.4305], ["Si", 0.2552, 0.2829, 0.4242], ["Si", 0.0097, 0.5354, 0.4331], ["Si", 0.2349, 0.7261, 0.4273], ["Si", 0.5281, 0.0285, 0.4255], ["Si", 0.7332, 0.2341, 0.4199], ["Si", 0.4705, 0.48, 0.4258], ["Si", 0.7563, 0.7845, 0.4274], ["Si", 0.1109, 0.3881, 0.3845], ["Si", 0.3688, 0.1285, 0.3866], ["Si", 0.1219, 0.8745, 0.388], ["Si", 0.3685, 0.6213, 0.3816], ["Si", 0.6177, 0.3773, 0.3826], ["Si", 0.8742, 0.1185, 0.3819], ["Si", 0.6237, 0.8841, 0.3811], ["Si", 0.8671, 0.6335, 0.3875], ["Si", 0.9985, 0.2506, 0.3416], ["Si", 0.2476, 0.9985, 0.3435], ["Si", 0.9987, 0.7509, 0.3428], ["Si", 0.2448, 0.4983, 0.3396], ["Si", 0.4955, 0.2483, 0.3409], ["Si", 0.7509, 0.0001, 0.3383], ["Si", 0.4983, 0.7496, 0.3414], ["Si", 0.7498, 0.5025, 0.3426], ["Si", 0.125, 0.125, 0.2981], ["Si", 0.375, 0.375, 0.2981], ["Si", 0.125, 0.625, 0.2981], ["Si", 0.375, 0.875, 0.2981], ["Si", 0.625, 0.125, 0.2981], ["Si", 0.875, 0.375, 0.2981], ["Si", 0.625, 0.625, 0.2981], ["Si", 0.875, 0.875, 0.2981], ["Si", 0.0, 0.0, 0.2555], ["Si", 0.25, 0.25, 0.2555], ["Si", 0.0, 0.5, 0.2555], ["Si", 0.25, 0.75, 0.2555], ["Si", 0.5, 0.0, 0.2555], ["Si", 0.75, 0.25, 0.2555], ["Si", 0.5, 0.5, 0.2555], ["Si", 0.75, 0.75, 0.2555], ["Si", 0.125, 0.375, 0.2129], ["Si", 0.375, 0.125, 0.2129], ["Si", 0.125, 0.875, 0.2129], ["Si", 0.375, 0.625, 0.2129], ["Si", 0.625, 0.375, 0.2129], ["Si", 0.875, 0.125, 0.2129], ["Si", 0.625, 0.875, 0.2129], ["Si", 0.875, 0.625, 0.2129], ["Si", 0.0, 0.25, 0.1703], ["Si", 0.25, 0.0, 0.1703], ["Si", 0.0, 0.75, 0.1703], ["Si", 0.25, 0.5, 0.1703], ["Si", 0.5, 0.25, 0.1703], ["Si", 0.75, 0.0, 0.1703], ["Si", 0.5, 0.75, 0.1703], ["Si", 0.75, 0.5, 0.1703], ["Si", 0.125, 0.125, 0.1277], ["Si", 0.375, 0.375, 0.1277], ["Si", 0.125, 0.625, 0.1277], ["Si", 0.375, 0.875, 0.1277], ["Si", 0.625, 0.125, 0.1277], ["Si", 0.875, 0.375, 0.1277], ["Si", 0.625, 0.625, 0.1277], ["Si", 0.875, 0.875, 0.1277], ["Si", 0.9994, 0.9979, 0.0828], ["Si", 0.2563, 0.2497, 0.0847], ["Si", 0.0054, 0.4955, 0.0841], ["Si", 0.2461, 0.7519, 0.0841], ["Si", 0.501, 0.001, 0.0872], ["Si", 0.7558, 0.247, 0.0823], ["Si", 0.5041, 0.4926, 0.0838], ["Si", 0.7584, 0.7424, 0.0846], ["Si", 0.1369, 0.3747, 0.0412], ["Si", 0.383, 0.1245, 0.0427], ["Si", 0.1209, 0.8749, 0.0375], ["Si", 0.3789, 0.6244, 0.0446], ["Si", 0.6272, 0.3663, 0.0384], ["Si", 0.8853, 0.1248, 0.037], ["Si", 0.6297, 0.8751, 0.0481], ["Si", 0.8808, 0.6141, 0.0396], ["Si", 0.046, 0.2297, 0.9967], ["Si", 0.2706, 0.9915, 0.0002], ["Si", 0.0199, 0.7198, 0.9943], ["Si", 0.2401, 0.5269, 0.9998], ["Si", 0.5298, 0.2113, 0.996], ["Si", 0.7331, 0.0042, 0.0022], ["Si", 0.4819, 0.7773, 0.0076], ["Si", 0.7339, 0.5109, 0.9972], ["Zn", 0.3942, 0.3819, 0.9281], ["Ta", 0.7874, 0.273, 0.8335], ["O", 0.8417, 0.7001, 0.5468], ["O", 0.6695, 0.831, 0.8182], ["O", 0.7653, 0.4601, 0.949], ["O", 0.6372, 0.0077, 0.7546], ["O", 0.9034, 0.4341, 0.6045], ["Zn", 0.9959, 0.3391, 0.8981], ["O", 0.4935, 0.9612, 0.4698], ["Zn", 0.6887, 0.6629, 0.5202], ["Zn", 0.8017, 0.1385, 0.5467], ["O", 0.2092, 0.3222, 0.8014], ["Zn", 0.0978, 0.4484, 0.7158], ["O", 0.0202, 0.295, 0.9525], ["O", 0.1241, 0.6305, 0.4426], ["Zn", 0.5857, 0.6299, 0.683], ["Ta", 0.298, 0.2058, 0.8339], ["O", 0.2715, 0.0897, 0.7833], ["O", 0.0581, 0.4829, 0.8689], ["Zn", 0.0918, 0.0345, 0.5334], ["Zn", 0.4808, 0.7721, 0.4816], ["Ta", 0.6347, 0.0537, 0.612], ["O", 0.2883, 0.6142, 0.8281], ["O", 0.092, 0.6329, 0.5741], ["O", 0.7394, 0.9024, 0.6057], ["Zn", 0.4311, 0.14, 0.6753], ["Ta", 0.8518, 0.312, 0.6575], ["O", 0.0188, 0.0524, 0.4729], ["O", 0.9785, 0.7414, 0.9434], ["O", 0.1274, 0.6185, 0.9868], ["O", 0.5272, 0.6672, 0.7779], ["Ta", 0.0089, 0.8637, 0.6902], ["Zn", 0.8319, 0.6659, 0.7249], ["Zn", 0.1512, 0.7994, 0.5896], ["O", 0.8847, 0.2794, 0.5305], ["Zn", 0.9972, 0.5642, 0.6335], ["O", 0.0, 0.2123, 0.6381], ["O", 0.9066, 0.6961, 0.6669], ["Zn", 0.6901, 0.7526, 0.9505], ["O", 0.1648, 0.2795, 0.7207], ["Zn", 0.0685, 0.2258, 0.7717], ["O", 0.2962, 0.1709, 0.6325], ["Zn", 0.7673, 0.7598, 0.637], ["O", 0.8592, 0.9275, 0.8657], ["O", 0.6745, 0.4839, 0.5381], ["Zn", 0.177, 0.1035, 0.928], ["O", 0.1186, 0.9713, 0.7183], ["Zn", 0.4869, 0.5113, 0.5276], ["O", 0.6416, 0.0701, 0.5501], ["O", 0.6293, 0.6512, 0.6239], ["O", 0.8792, 0.9748, 0.6823], ["O", 0.0998, 0.8779, 0.8465], ["O", 0.209, 0.8007, 0.7752], ["O", 0.9501, 0.6773, 0.8361], ["Zn", 0.6116, 0.3285, 0.6953], ["Zn", 0.0063, 0.2314, 0.4872], ["O", 0.3554, 0.9881, 0.6988], ["O", 0.0702, 0.54, 0.7708], ["O", 0.1849, 0.1126, 0.8659], ["Zn", 0.938, 0.0389, 0.6223], ["Zn", 0.9143, 0.9068, 0.9305], ["O", 0.5221, 0.5088, 0.9154], ["O", 0.43, 0.8873, 0.771], ["O", 0.8669, 0.8791, 0.4433], ["Zn", 0.8528, 0.8635, 0.5586], ["O", 0.4806, 0.2446, 0.9485], ["O", 0.8006, 0.5637, 0.7742], ["O", 0.4339, 0.4245, 0.7837], ["O", 0.5132, 0.5397, 0.469], ["Zn", 0.0005, 0.632, 0.8967], ["O", 0.4289, 0.7188, 0.6852], ["O", 0.304, 0.5126, 0.9531], ["Zn", 0.5686, 0.1659, 0.778], ["O", 0.4721, 0.9324, 0.605], ["O", 0.3143, 0.7694, 0.466], ["Zn", 0.553, 0.1793, 0.8947], ["Ta", 0.2741, 0.9524, 0.7495], ["Zn", 0.4362, 0.9149, 0.9195], ["O", 0.9428, 0.4278, 0.6883], ["Zn", 0.4668, 0.8843, 0.6665], ["O", 0.5332, 0.1966, 0.6235], ["O", 0.5058, 0.7768, 0.9552], ["O", 0.1742, 0.5072, 0.6438], ["O", 0.9287, 0.015, 0.559], ["Ta", 0.5941, 0.838, 0.7651], ["O", 0.669, 0.3095, 0.8799], ["O", 0.7815, 0.1551, 0.6175], ["O", 0.353, 0.4193, 0.5575], ["O", 0.9241, 0.2047, 0.8661], ["O", 0.7721, 0.2269, 0.7017], ["Zn", 0.2643, 0.2738, 0.5222], ["O", 0.9492, 0.7911, 0.7431], ["Zn", 0.405, 0.276, 0.593], ["Zn", 0.7911, 0.4058, 0.5013], ["O", 0.6699, 0.7452, 0.4665], ["O", 0.6497, 0.6319, 0.9917], ["O", 0.6756, 0.765, 0.7175], ["Zn", 0.7172, 0.5014, 0.597], ["O", 0.6734, 0.3368, 0.7895], ["O", 0.2999, 0.9925, 0.9481], ["O", 0.6292, 0.1363, 0.4398], ["Zn", 0.739, 0.0503, 0.7077], ["O", 0.1149, 0.2145, 0.5467], ["Zn", 0.0003, 0.306, 0.5778], ["O", 0.9537, 0.5075, 0.4808], ["Zn", 0.1581, 0.2135, 0.6647], ["O", 0.0461, 0.8864, 0.6308], ["Zn", 0.2471, 0.6218, 0.7695], ["O", 0.0114, 0.0815, 0.7994], ["O", 0.7217, 0.1216, 0.8221], ["O", 0.606, 0.5435, 0.8401], ["O", 0.515, 0.6949, 0.5366], ["O", 0.466, 0.1721, 0.83], ["O", 0.2123, 0.9319, 0.5579], ["O", 0.1816, 0.2599, 0.468], ["O", 0.7709, 0.9097, 0.9635], ["O", 0.3137, 0.33, 0.8773], ["O", 0.6991, 0.3932, 0.645], ["O", 0.6038, 0.4944, 0.7196], ["Ta", 0.2759, 0.6364, 0.6702], ["Zn", 0.3307, 0.3399, 0.7429], ["Zn", 0.0323, 0.8009, 0.7946], ["Zn", 0.4991, 0.0666, 0.516], ["O", 0.6341, 0.1066, 0.9846], ["O", 0.8205, 0.3011, 0.4537], ["Zn", 0.7959, 0.7545, 0.8505], ["Zn", 0.4876, 0.7507, 0.5923], ["O", 0.3909, 0.7689, 0.8816], ["O", 0.3697, 0.3726, 0.4382], ["O", 0.3188, 0.6848, 0.6116], ["Zn", 0.4082, 0.6456, 0.9285], ["Ta", 0.9347, 0.5129, 0.8064], ["Zn", 0.4673, 0.6619, 0.8384], ["Zn", 0.2248, 0.4622, 0.847], ["Zn", 0.2463, 0.7854, 0.8473], ["O", 0.6019, 0.0051, 0.6697], ["O", 0.5639, 0.0079, 0.8953], ["Zn", 0.3196, 0.0339, 0.5891], ["O", 0.1564, 0.128, 0.9882], ["O", 0.7431, 0.6654, 0.8996], ["O", 0.1582, 0.7418, 0.6866], ["Zn", 0.6833, 0.9794, 0.8548], ["O", 0.0218, 0.031, 0.9164], ["O", 0.3689, 0.8743, 0.009], ["O", 0.3827, 0.1587, 0.5448], ["Ta", 0.0066, 0.0289, 0.855], ["Zn", 0.2411, 0.5365, 0.5827], ["O", 0.9274, 0.3365, 0.795], ["Ta", 0.5853, 0.4925, 0.7799], ["O", 0.479, 0.2395, 0.7235], ["Zn", 0.9824, 0.6072, 0.5293], ["Ta", 0.6832, 0.494, 0.8953], ["O", 0.2782, 0.5246, 0.7194], ["O", 0.8284, 0.4538, 0.8563]]}, "structure_after_r2scan": {"lattice_angstrom": [[10.88, 0.0, 0.0], [0.0, 10.88, 0.0], [0.0, 0.0, 31.938]], "sites_fractional": [["Si", 0.9727, 0.9811, 0.4295], ["Si", 0.2531, 0.2841, 0.425], ["Si", 0.0096, 0.5382, 0.4316], ["Si", 0.2349, 0.7252, 0.4278], ["Si", 0.5275, 0.0283, 0.425], ["Si", 0.7323, 0.2306, 0.4189], ["Si", 0.4693, 0.4774, 0.4255], ["Si", 0.7571, 0.7856, 0.4268], ["Si", 0.1109, 0.3887, 0.3847], ["Si", 0.367, 0.1293, 0.3875], ["Si", 0.1231, 0.8746, 0.3886], ["Si", 0.3676, 0.6202, 0.3822], ["Si", 0.6174, 0.3766, 0.3831], ["Si", 0.8738, 0.1167, 0.3812], ["Si", 0.6225, 0.8839, 0.3811], ["Si", 0.8661, 0.6344, 0.3871], ["Si", 0.9987, 0.2505, 0.3415], ["Si", 0.2477, 0.9987, 0.3434], ["Si", 0.9995, 0.7516, 0.3427], ["Si", 0.2452, 0.4984, 0.3394], ["Si", 0.4948, 0.2477, 0.3411], ["Si", 0.7498, 0.9987, 0.3379], ["Si", 0.4974, 0.7483, 0.3413], ["Si", 0.7492, 0.5017, 0.3424], ["Si", 0.125, 0.125, 0.2981], ["Si", 0.375, 0.375, 0.2981], ["Si", 0.125, 0.625, 0.2981], ["Si", 0.375, 0.875, 0.2981], ["Si", 0.625, 0.125, 0.2981], ["Si", 0.875, 0.375, 0.2981], ["Si", 0.625, 0.625, 0.2981], ["Si", 0.875, 0.875, 0.2981], ["Si", 0.0, 0.0, 0.2555], ["Si", 0.25, 0.25, 0.2555], ["Si", 0.0, 0.5, 0.2555], ["Si", 0.25, 0.75, 0.2555], ["Si", 0.5, 0.0, 0.2555], ["Si", 0.75, 0.25, 0.2555], ["Si", 0.5, 0.5, 0.2555], ["Si", 0.75, 0.75, 0.2555], ["Si", 0.125, 0.375, 0.2129], ["Si", 0.375, 0.125, 0.2129], ["Si", 0.125, 0.875, 0.2129], ["Si", 0.375, 0.625, 0.2129], ["Si", 0.625, 0.375, 0.2129], ["Si", 0.875, 0.125, 0.2129], ["Si", 0.625, 0.875, 0.2129], ["Si", 0.875, 0.625, 0.2129], ["Si", 0.0, 0.25, 0.1703], ["Si", 0.25, 0.0, 0.1703], ["Si", 0.0, 0.75, 0.1703], ["Si", 0.25, 0.5, 0.1703], ["Si", 0.5, 0.25, 0.1703], ["Si", 0.75, 0.0, 0.1703], ["Si", 0.5, 0.75, 0.1703], ["Si", 0.75, 0.5, 0.1703], ["Si", 0.125, 0.125, 0.1277], ["Si", 0.375, 0.375, 0.1277], ["Si", 0.125, 0.625, 0.1277], ["Si", 0.375, 0.875, 0.1277], ["Si", 0.625, 0.125, 0.1277], ["Si", 0.875, 0.375, 0.1277], ["Si", 0.625, 0.625, 0.1277], ["Si", 0.875, 0.875, 0.1277], ["Si", 0.0004, 0.9993, 0.0824], ["Si", 0.2529, 0.2504, 0.0842], ["Si", 0.0041, 0.4981, 0.0847], ["Si", 0.2474, 0.7504, 0.0839], ["Si", 0.5, 0.0008, 0.0873], ["Si", 0.7581, 0.2457, 0.0829], ["Si", 0.5033, 0.4918, 0.0856], ["Si", 0.7588, 0.7445, 0.0853], ["Si", 0.1334, 0.3796, 0.0416], ["Si", 0.3778, 0.1215, 0.0425], ["Si", 0.121, 0.8751, 0.0368], ["Si", 0.3815, 0.6209, 0.0454], ["Si", 0.6267, 0.3682, 0.0412], ["Si", 0.8887, 0.1282, 0.0363], ["Si", 0.6308, 0.8762, 0.0485], ["Si", 0.8798, 0.6174, 0.0398], ["Si", 0.0342, 0.2517, 0.9943], ["Si", 0.2914, 0.9661, 0.0014], ["Si", 0.0214, 0.7185, 0.9948], ["Si", 0.2416, 0.5271, 0.0007], ["Si", 0.529, 0.2139, 0.001], ["Si", 0.7345, 0.0069, 0.0036], ["Si", 0.5034, 0.7559, 0.0074], ["Si", 0.7249, 0.5183, 0.0005], ["Zn", 0.3914, 0.3773, 0.9275], ["Ta", 0.7932, 0.2689, 0.8354], ["O", 0.8437, 0.6996, 0.548], ["O", 0.6695, 0.8311, 0.8185], ["O", 0.7466, 0.4713, 0.9515], ["O", 0.6425, 0.0035, 0.754], ["O", 0.9091, 0.4278, 0.6051], ["Zn", 0.9924, 0.3401, 0.9011], ["O", 0.4936, 0.9584, 0.4691], ["Zn", 0.6917, 0.6604, 0.5196], ["Zn", 0.8055, 0.1414, 0.5451], ["O", 0.2152, 0.3136, 0.8007], ["Zn", 0.1009, 0.4457, 0.7169], ["O", 0.9657, 0.3252, 0.9572], ["O", 0.122, 0.6325, 0.4445], ["Zn", 0.5889, 0.6283, 0.6817], ["Ta", 0.3041, 0.1967, 0.8335], ["O", 0.2654, 0.0832, 0.7811], ["O", 0.0602, 0.4793, 0.8698], ["Zn", 0.0914, 0.043, 0.531], ["Zn", 0.4855, 0.7648, 0.4784], ["Ta", 0.6381, 0.0551, 0.6103], ["O", 0.2906, 0.6068, 0.8284], ["O", 0.0925, 0.6309, 0.5721], ["O", 0.7395, 0.9016, 0.6045], ["Zn", 0.4363, 0.1347, 0.6742], ["Ta", 0.8584, 0.3111, 0.6584], ["O", 0.0167, 0.0539, 0.4721], ["O", 0.9767, 0.738, 0.9439], ["O", 0.1335, 0.6233, 0.9865], ["O", 0.5302, 0.6644, 0.778], ["Ta", 0.0073, 0.8592, 0.6889], ["Zn", 0.8335, 0.6564, 0.7227], ["Zn", 0.1544, 0.799, 0.5872], ["O", 0.8968, 0.2779, 0.5288], ["Zn", 0.0015, 0.5664, 0.6288], ["O", 0.0012, 0.207, 0.6408], ["O", 0.9071, 0.6904, 0.6646], ["Zn", 0.6935, 0.7554, 0.9489], ["O", 0.1682, 0.2767, 0.72], ["Zn", 0.0787, 0.2154, 0.7709], ["O", 0.3028, 0.1698, 0.6323], ["Zn", 0.7706, 0.7533, 0.6324], ["O", 0.8605, 0.9262, 0.8667], ["O", 0.6791, 0.481, 0.5373], ["Zn", 0.1867, 0.0968, 0.929], ["O", 0.1156, 0.9657, 0.7181], ["Zn", 0.4881, 0.5092, 0.5261], ["O", 0.6443, 0.0729, 0.549], ["O", 0.6304, 0.647, 0.6226], ["O", 0.8787, 0.9704, 0.6814], ["O", 0.0984, 0.8696, 0.8453], ["O", 0.2127, 0.7943, 0.7751], ["O", 0.9491, 0.6727, 0.8364], ["Zn", 0.6127, 0.3276, 0.693], ["Zn", 0.9905, 0.2344, 0.4766], ["O", 0.3526, 0.983, 0.6968], ["O", 0.0758, 0.5358, 0.7725], ["O", 0.1963, 0.0963, 0.866], ["Zn", 0.9421, 0.0376, 0.6211], ["Zn", 0.9168, 0.9076, 0.9322], ["O", 0.5171, 0.5065, 0.9122], ["O", 0.4325, 0.8846, 0.7686], ["O", 0.8677, 0.8785, 0.4441], ["Zn", 0.855, 0.8652, 0.5568], ["O", 0.4824, 0.2518, 0.9534], ["O", 0.8053, 0.5583, 0.7734], ["O", 0.436, 0.4241, 0.7818], ["O", 0.5175, 0.539, 0.4682], ["Zn", 0.0014, 0.6294, 0.8969], ["O", 0.4306, 0.7149, 0.6831], ["O", 0.3053, 0.5097, 0.9538], ["Zn", 0.5765, 0.1633, 0.7759], ["O", 0.4712, 0.9335, 0.6032], ["O", 0.3158, 0.7635, 0.4673], ["Zn", 0.5908, 0.1712, 0.9133], ["Ta", 0.2735, 0.9462, 0.7478], ["Zn", 0.4416, 0.9093, 0.9185], ["O", 0.9449, 0.4254, 0.6907], ["Zn", 0.4652, 0.8821, 0.6639], ["O", 0.5389, 0.1996, 0.6225], ["O", 0.5099, 0.7713, 0.9535], ["O", 0.1776, 0.507, 0.6413], ["O", 0.93, 0.0164, 0.5584], ["Ta", 0.5965, 0.8339, 0.7646], ["O", 0.6787, 0.3032, 0.8841], ["O", 0.7848, 0.1531, 0.6168], ["O", 0.3573, 0.4199, 0.5572], ["O", 0.9286, 0.2007, 0.868], ["O", 0.7726, 0.2253, 0.7012], ["Zn", 0.2624, 0.2707, 0.5213], ["O", 0.952, 0.781, 0.7414], ["Zn", 0.4079, 0.2746, 0.5915], ["Zn", 0.796, 0.4039, 0.5007], ["O", 0.673, 0.7454, 0.4668], ["O", 0.6398, 0.6428, 0.9948], ["O", 0.6782, 0.7601, 0.7175], ["Zn", 0.716, 0.495, 0.596], ["O", 0.6751, 0.3333, 0.7908], ["O", 0.3052, 0.9814, 0.9497], ["O", 0.6292, 0.1352, 0.4406], ["Zn", 0.7385, 0.0476, 0.706], ["O", 0.1326, 0.2088, 0.5557], ["Zn", 0.0074, 0.3056, 0.5767], ["O", 0.9502, 0.5078, 0.4793], ["Zn", 0.1634, 0.2108, 0.6634], ["O", 0.0462, 0.8816, 0.6297], ["Zn", 0.2554, 0.6148, 0.7694], ["O", 0.0134, 0.0798, 0.8008], ["O", 0.7285, 0.1194, 0.8221], ["O", 0.6084, 0.5406, 0.8393], ["O", 0.5179, 0.6916, 0.5356], ["O", 0.4648, 0.1591, 0.8233], ["O", 0.2081, 0.9353, 0.5565], ["O", 0.1742, 0.2613, 0.4688], ["O", 0.7711, 0.9126, 0.9641], ["O", 0.3174, 0.322, 0.8763], ["O", 0.705, 0.393, 0.6448], ["O", 0.6099, 0.4936, 0.7191], ["Ta", 0.276, 0.6354, 0.6685], ["Zn", 0.3338, 0.3336, 0.7421], ["Zn", 0.0344, 0.7916, 0.7933], ["Zn", 0.5022, 0.0655, 0.5143], ["O", 0.6351, 0.1114, 0.9848], ["O", 0.8228, 0.2948, 0.4535], ["Zn", 0.7975, 0.7548, 0.8504], ["Zn", 0.4846, 0.7551, 0.5891], ["O", 0.3909, 0.7669, 0.8804], ["O", 0.3671, 0.3728, 0.441], ["O", 0.3161, 0.6894, 0.6098], ["Zn", 0.4063, 0.6428, 0.9281], ["Ta", 0.9371, 0.5081, 0.8067], ["Zn", 0.468, 0.655, 0.8384], ["Zn", 0.2246, 0.4529, 0.8459], ["Zn", 0.248, 0.7806, 0.845], ["O", 0.5989, 0.0063, 0.6683], ["O", 0.5707, 0.0083, 0.8974], ["Zn", 0.3156, 0.0382, 0.5867], ["O", 0.157, 0.181, 0.9787], ["O", 0.7415, 0.6644, 0.8993], ["O", 0.1608, 0.7413, 0.686], ["Zn", 0.6811, 0.9803, 0.8539], ["O", 0.0295, 0.0254, 0.9168], ["O", 0.3821, 0.8521, 0.01], ["O", 0.3875, 0.1603, 0.5432], ["Ta", 0.0111, 0.0225, 0.8558], ["Zn", 0.2442, 0.5371, 0.5805], ["O", 0.93, 0.3322, 0.7967], ["Ta", 0.5897, 0.4876, 0.7791], ["O", 0.4822, 0.2383, 0.7215], ["Zn", 0.9837, 0.6105, 0.5263], ["Ta", 0.6816, 0.4915, 0.8956], ["O", 0.2774, 0.5231, 0.7177], ["O", 0.828, 0.4524, 0.8567]]}, "definitions": "The barrier for holes is the channel's valence edge less the insulator's, and that for electrons is the insulator's conduction edge less the channel's. By our own rule, the glass's valence edge passes over one filled level for every 20 anions, which in oxides usually puts it 0.2 to 0.7 eV under the highest, and with nitrogen can put it further. Its conduction edge passes over up to as many empty levels that are spread over fewer than ten atoms.", "run_times": ["r²SCAN and HSE06 on the channel's crystal in our DFT code (8 atoms): 26 s on 16 vCPUs (Intel Xeon).", "melt, quench and vibrations of the glass with PET-MAD, 6 runs (115 atoms): 2,824 to 3,117 s each on 4 vCPUs (AMD EPYC).", "r²SCAN relaxation of the glass in our DFT code, 6 runs (115 atoms): 147 to 1,244 s each on 16 vCPUs (AMD EPYC, Intel Xeon).", "levels of the glass in our DFT code, once with HSE06 and twice with dielectric-dependent PBE0, 6 runs (115 atoms): 307 to 850 s each on 16 vCPUs (AMD EPYC, Intel Xeon).", "melt and quench of the insulator on the channel with PET-MAD, 10 runs (242 atoms): 612 to 1,762 s each on 16 vCPUs (AMD EPYC, Intel Xeon).", "r²SCAN relaxation of the stack in our DFT code, 10 runs (242 atoms): 184 to 852 s each on 16 vCPUs (AMD EPYC, Intel Xeon)."]}